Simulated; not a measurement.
{"formula": "BaCa3S4", "space_group": "P4/mmm", "property": "spin–orbit splittings at the band edges", "method": {"name": "r²SCAN with spin–orbit coupling", "program": "dft", "known_error": "In our tests on 11 semiconductors with no atom heavier than tellurium, r²SCAN's split-off energies were typically 5% under the measured ones (in Carrier and Wei, arXiv:cond-mat/0403409), while its gaps are usually too narrow, and its spin splittings have had only one test against measurement (Sakano et al., arXiv:1205.3005)."}, "notes": ["The bands, and so the gap, were made self-consistent with spin–orbit coupling, with no atom moved.", "The crystal has an inversion, which with time reversal keeps every level twofold, so no band's spins are split.", "The remaining notes are on the crystal's structure and ground state.", "The gap in r²SCAN+rVV10 is typically 20 to 30% too narrow, by our tests."], "values": {"r²SCAN_gap_without_the_coupling_eV": 2.53, "r²SCAN_gap_with_the_coupling_eV": 2.42, "valence_top_at": "M", "conduction_bottom_at": "Γ", "valence_spin_splitting_meV": 0, "valence_spin_splitting_coefficient_α_eV_Å": 0, "conduction_spin_splitting_meV": 0, "conduction_spin_splitting_coefficient_α_eV_Å": 0}, "structure": {"cell": {"a": 4.19, "c": 11.715}, "sites": [["Ba", "1a", 0, 0, 0], ["Ca", "1b", 0, 0, 0.5], ["Ca", "2h", 0.5, 0.5, 0.2598], ["S", "1c", 0.5, 0.5, 0], ["S", "1d", 0.5, 0.5, 0.5], ["S", "2g", 0, 0, 0.2634]], "relaxed_in": "r²SCAN+rVV10", "starting_structure": "a calculated one from the Open Quantum Materials Database"}, "ground_state": {"method": "r²SCAN+rVV10", "program": "dft", "energy_above_hull_meV_per_atom": 92, "magnetic_order": "none"}, "notes_on_the_results": {"notes": ["Without the coupling, neither edge is a threefold level that lies clear of the other bands, so no split-off energy is given."]}, "run_times": {"this_property": ["r²SCAN single point, 2 runs (8 atoms): 7 s (50 k-points) and 10 s (196 k-points) on 4 vCPUs (Intel Xeon).", "r²SCAN single point with band energies, 4 runs (8 atoms, 50 k-points): from 6 s to 12 s (both of those: bands at 10 k-points) on 4 vCPUs (Intel Xeon), summing to 37 s.", "r²SCAN+SOC single point with band energies (8 atoms, 50 k-points, with a search for the band edges over many further k-points): 19 s on 16 vCPUs (Intel Xeon).", "Together these used 8.7 vCPU-minutes."]}}